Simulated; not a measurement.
{"material": "P6/mmm NbAu₂(11-20) on Pnma CoB(210)", "family": "joints between two conductors", "design": {"substrate": "CoB", "film": "NbAu2", "fit": 1}, "method": "One abrupt interface between two stoichiometric slabs in vacuum, at 0 K, with the film strained to the substrate. Indices are on the axes of each space group's standard setting. Each crystal was relaxed beforehand in r²SCAN+rVV10 in VASP. The learned potential PET-MAD ranked its faces and endings, and with D3 chose the arrangement, and but for magnetic metals and some other magnets set the film's thinning and inner displacements and each slab's far face, which DFT holds as they are. r²SCAN+rVV10 in our DFT code (PAW, 480 eV, dipole correction) relaxed up to 6 Å on each side of the interface, and the same atoms of each slab alone, for up to three pairs of endings. The values are those of the pair with the highest work of separation less the cost of its two cuts, which is the potential's less what the bare slabs gain in DFT.", "check_against_measurements": {"summary": "The works were compared with published values for 30 pairs. The 6 pairs of solid elements, whose values rest on estimated surface energies, were 0.27 J/m² off (root mean square), but the 24 of a metal on a carbide, nitride or boride, mostly measured as liquid drops and then raised by 28% (the median by which the solid metals' calculated surface energies exceed their liquids' measured surface tensions), were 1.3 J/m² too high on average, and their differences hardly beat predicting none (1.15 against 1.26 J/m²). The work functions of 41 faces, nearly all of elements, were 0.31 eV off, and 0.11 eV too low on average. Works between other compounds, and the distance, are unchecked. About a fifth of the library was added after this comparison: most of its magnets, ordered alloys and semimetals, every crystal of over 24 atoms, and those with Pr, Nd or a noble gas.", "properties": {"work of separation": {"bar": "missed, with an error in a change of 1.18 J/m², against a bar of 0.45 and 1.44 for predicting no change", "least_change_taken_as_resolved": "1.45 J/m²"}, "contact potential": {"bar": "missed, with an error in a change of 0.41 eV, against a bar of 0.30 and 0.82 for predicting no change", "least_change_taken_as_resolved": "0.45 eV"}}}, "warnings": ["Nothing tests how far the two crystals would react in time, or whether this interface could be grown. Other faces, endings or oxygen contents can give very different values."], "substrate": {"formula": "CoB", "space_group": "Pnma", "lattice_lengths_A": [5.106, 3.041, 3.88], "face": "(210)", "cells_in_the_ending": 1, "outer_planes_before_relaxing": "Co₂B₂, Co₂B₂ at 0.6 Å, Co₂B₂ at 2.0 Å, Co₂B₂ at 2.6 Å", "on_the_relaxed_bare_face": "each element's outermost atom lies at a depth of 0.0 Å for B and 0.2 Å for Co", "bare_work_function_eV": 5.38}, "film": {"formula": "NbAu2", "space_group": "P6/mmm", "lattice_lengths_A": [4.65, 4.65, 2.733], "face": "(11-20)", "cells_in_the_ending": 1, "outer_planes_before_relaxing": "NbAu₂, NbAu₂ at 2.3 Å", "on_the_relaxed_bare_face": "each element's outermost atom lies at a depth of 0.0 Å for Au and 0.4 Å for Nb", "note": "The lattice lengths are the unstrained crystal's, and the bare levels the strained film's.", "bare_work_function_eV": 5.39}, "fit": "3 cells of NbAu₂(11-20) on 2 of CoB(210), with [1-100] along [001], in 61.6 Å² and 141 atoms; the film is strained by −3.2% and −3.7% in the plane and +2.9% along its normal", "values": {"work_of_separation_J_per_m2": 3.81, "shortest_distance_across_A": 2.18, "contact_potential_eV": 0.01}, "standard_errors": {}, "definitions": {"work_of_separation_J_per_m2": "The energy to part the interface into two relaxed slabs, with the film still strained.", "shortest_distance_across_A": "The shortest distance between an atom of the substrate and one of the film.", "contact_potential_eV": "The film's work function less the substrate's, on the bare faces that join."}, "search": ["the learned potential PET-MAD, with D3's dispersion, relaxed 32 placings, and has a work of separation of 3.74 J/m² for this one", "CoB ends, before relaxing and in one cell of its face, in Co₂B₂, Co₂B₂ at 0.6 Å, Co₂B₂ at 2.0 Å, Co₂B₂ at 2.6 Å", "NbAu₂ ends, before relaxing and in one cell of its face, in NbAu₂, NbAu₂ at 2.3 Å"], "other_endings": [], "bonding": "shortest distance across 2.18 Å (Au–B, the film's atom first); contacts within 1.17 times their covalent radii and 0.7 Å of both atoms' shortest: Au–B 6.5 per nm² at 2.18–2.51 Å, Nb–B 9.7 per nm² at 2.40–2.83 Å, Au–Co 16.2 per nm² at 2.48–2.95 Å, Nb–Co 11.4 per nm² at 2.60–2.86 Å", "structure": {"cell_A": [[7.76, 0.0, 0.0], [0.0, 7.941, 0.0], [0.0, 0.0, 35.84]], "symbols": "B B Co Co Co Co B B B B Co Co Co Co B B B B Co Co Co Co B B B B Co Co Co Co B B B B Co Co Co Co B B B B Co Co Co Co B B B B Co Co Co Co B B B B Co Co Co Co B B B B Co Co Co Co B B B B Co Co Co Co B B B B Co Co Co Co B B B B Co Co Co Co B B Nb Au Au Nb Au Au Nb Au Au Nb Au Au Nb Au Au Nb Au Au Nb Au Au Nb Au Au Nb Au Au Nb Au Au Nb Au Au Nb Au Au Nb Au Au Nb Au Au Nb Au Au", "substrate_atoms": 96, "positions_from_the_learned_potential_A": [[1.41, 2.43, 6.89], [0.52, 6.4, 6.89], [0.52, 4.35, 7.1], [1.42, 0.38, 7.1], [3.38, 1.99, 7.42], [2.44, 5.97, 7.42], [2.44, 3.85, 7.37], [3.38, 7.82, 7.37], [1.47, 4.73, 8.78], [0.47, 0.76, 8.78], [0.49, 6.63, 8.94], [1.45, 2.66, 8.94], [3.38, 4.25, 9.37], [2.44, 0.28, 9.37], [2.43, 6.13, 9.47], [3.39, 2.16, 9.47], [1.46, 7.05, 10.73], [0.48, 3.08, 10.73], [0.49, 0.97, 10.87], [1.45, 4.94, 10.87], [3.39, 6.57, 11.29], [2.43, 2.6, 11.29], [2.43, 0.48, 11.45], [3.39, 4.45, 11.45], [1.45, 1.43, 12.68], [0.49, 5.4, 12.68], [0.49, 3.28, 12.84], [1.45, 7.25, 12.84], [3.4, 0.94, 13.26], [2.43, 4.91, 13.24], [2.43, 2.8, 13.39], [3.4, 6.78, 13.39], [1.47, 3.72, 14.65], [0.47, 7.7, 14.64], [0.49, 5.6, 14.74], [1.44, 1.62, 14.75], [3.41, 3.24, 15.2], [2.44, 7.22, 15.17], [2.42, 5.1, 15.32], [3.43, 1.14, 15.38], [1.44, 6.01, 16.61], [0.49, 2.06, 16.61], [0.49, 7.89, 16.69], [1.45, 3.92, 16.71], [3.37, 5.55, 17.03], [2.42, 1.58, 17.02], [2.39, 7.43, 17.21], [3.38, 3.45, 17.3], [5.29, 2.43, 6.89], [4.4, 6.4, 6.89], [4.4, 4.35, 7.1], [5.3, 0.38, 7.1], [7.26, 1.99, 7.42], [6.32, 5.97, 7.42], [6.32, 3.85, 7.37], [7.26, 7.82, 7.37], [5.35, 4.73, 8.78], [4.35, 0.76, 8.78], [4.37, 6.63, 8.94], [5.33, 2.66, 8.94], [7.26, 4.25, 9.37], [6.32, 0.28, 9.37], [6.31, 6.13, 9.47], [7.27, 2.16, 9.47], [5.34, 7.05, 10.73], [4.36, 3.08, 10.73], [4.37, 0.97, 10.87], [5.33, 4.94, 10.87], [7.27, 6.57, 11.29], [6.31, 2.6, 11.29], [6.31, 0.48, 11.45], [7.27, 4.45, 11.45], [5.33, 1.43, 12.68], [4.37, 5.4, 12.68], [4.37, 3.28, 12.84], [5.33, 7.25, 12.84], [7.27, 0.94, 13.25], [6.3, 4.9, 13.24], [6.3, 2.8, 13.4], [7.27, 6.77, 13.39], [5.34, 3.72, 14.64], [4.37, 7.71, 14.66], [4.38, 5.59, 14.75], [5.34, 1.63, 14.79], [7.28, 3.25, 15.2], [6.29, 7.23, 15.22], [6.3, 5.11, 15.32], [7.28, 1.15, 15.34], [5.32, 6.02, 16.6], [4.38, 2.04, 16.75], [4.36, 7.87, 16.81], [5.32, 3.92, 16.75], [7.27, 5.52, 17.02], [6.32, 1.57, 17.15], [6.32, 7.36, 17.36], [7.23, 3.45, 17.31], [5.54, 5.71, 28.58], [3.04, 7.04, 28.95], [0.28, 7.04, 28.95], [1.66, 5.71, 26.49], [6.88, 7.04, 26.4], [4.2, 7.03, 26.4], [5.54, 5.71, 24.03], [2.98, 7.04, 24.03], [0.34, 7.04, 24.03], [1.67, 5.72, 21.64], [6.87, 7.04, 21.64], [4.24, 7.03, 21.67], [5.49, 5.71, 18.96], [3.03, 7.05, 19.25], [0.33, 6.99, 19.23], [5.54, 0.42, 28.58], [3.04, 1.74, 28.95], [0.28, 1.74, 28.95], [1.66, 0.42, 26.49], [6.88, 1.74, 26.4], [4.2, 1.74, 26.4], [5.54, 0.42, 24.03], [2.98, 1.75, 24.03], [0.34, 1.75, 24.03], [1.68, 0.41, 21.63], [6.95, 1.75, 21.59], [4.32, 1.75, 21.75], [5.55, 0.44, 19.39], [3.02, 1.73, 19.44], [0.36, 1.69, 19.1], [5.54, 3.06, 28.58], [3.04, 4.39, 28.95], [0.28, 4.39, 28.95], [1.66, 3.06, 26.49], [6.88, 4.39, 26.4], [4.2, 4.39, 26.4], [5.54, 3.07, 24.03], [2.98, 4.39, 24.03], [0.34, 4.39, 24.03], [1.68, 3.08, 21.65], [6.86, 4.39, 21.65], [4.24, 4.39, 21.67], [5.52, 3.02, 19.25], [2.97, 4.37, 19.31], [0.3, 4.34, 19.25]], "relaxed_positions_A": [[1.41, 2.43, 6.89], [0.52, 6.4, 6.89], [0.52, 4.35, 7.1], [1.42, 0.38, 7.1], [3.38, 1.99, 7.42], [2.44, 5.97, 7.42], [2.44, 3.85, 7.37], [3.38, 7.82, 7.37], [1.47, 4.73, 8.78], [0.47, 0.76, 8.78], [0.49, 6.63, 8.94], [1.45, 2.66, 8.94], [3.38, 4.25, 9.37], [2.44, 0.28, 9.37], [2.43, 6.13, 9.47], [3.39, 2.16, 9.47], [1.46, 7.05, 10.73], [0.48, 3.08, 10.73], [0.49, 0.97, 10.87], [1.45, 4.94, 10.87], [3.39, 6.57, 11.29], [2.43, 2.6, 11.29], [2.43, 0.48, 11.45], [3.39, 4.45, 11.45], [1.45, 1.43, 12.68], [0.49, 5.4, 12.68], [0.49, 3.28, 12.84], [1.45, 7.25, 12.84], [3.39, 0.96, 13.25], [2.44, 4.92, 13.24], [2.43, 2.81, 13.4], [3.4, 6.79, 13.39], [1.45, 3.74, 14.65], [0.48, 7.72, 14.65], [0.5, 5.62, 14.75], [1.44, 1.64, 14.79], [3.39, 3.27, 15.22], [2.46, 7.26, 15.18], [2.41, 5.13, 15.32], [3.42, 1.16, 15.4], [1.44, 6.06, 16.58], [0.49, 2.09, 16.64], [0.49, 7.9, 16.74], [1.46, 3.95, 16.75], [3.38, 5.59, 17.04], [2.43, 1.62, 17.08], [2.39, 7.44, 17.23], [3.4, 3.48, 17.32], [5.29, 2.43, 6.89], [4.4, 6.4, 6.89], [4.4, 4.35, 7.1], [5.3, 0.38, 7.1], [7.26, 1.99, 7.42], [6.32, 5.97, 7.42], [6.32, 3.85, 7.37], [7.26, 7.82, 7.37], [5.35, 4.73, 8.78], [4.35, 0.76, 8.78], [4.37, 6.63, 8.94], [5.33, 2.66, 8.94], [7.26, 4.25, 9.37], [6.32, 0.28, 9.37], [6.31, 6.13, 9.47], [7.27, 2.16, 9.47], [5.34, 7.05, 10.73], [4.36, 3.08, 10.73], [4.37, 0.97, 10.87], [5.33, 4.94, 10.87], [7.27, 6.57, 11.29], [6.31, 2.6, 11.29], [6.31, 0.48, 11.45], [7.27, 4.45, 11.45], [5.33, 1.43, 12.68], [4.37, 5.4, 12.68], [4.37, 3.28, 12.84], [5.33, 7.25, 12.84], [7.26, 0.96, 13.25], [6.31, 4.92, 13.23], [6.31, 2.81, 13.4], [7.27, 6.78, 13.4], [5.33, 3.75, 14.62], [4.38, 7.74, 14.65], [4.38, 5.6, 14.77], [5.33, 1.65, 14.82], [7.27, 3.28, 15.22], [6.31, 7.26, 15.21], [6.3, 5.15, 15.31], [7.28, 1.17, 15.36], [5.32, 6.06, 16.58], [4.38, 2.08, 16.74], [4.37, 7.89, 16.82], [5.33, 3.95, 16.76], [7.26, 5.55, 17.02], [6.31, 1.59, 17.19], [6.33, 7.38, 17.39], [7.24, 3.49, 17.32], [5.5, 5.71, 28.63], [3.0, 7.04, 29.0], [0.24, 7.04, 28.99], [1.62, 5.71, 26.54], [6.83, 7.04, 26.45], [4.16, 7.03, 26.45], [5.5, 5.71, 24.08], [2.93, 7.04, 24.08], [0.3, 7.04, 24.08], [1.6, 5.72, 21.71], [6.81, 7.04, 21.71], [4.18, 7.03, 21.7], [5.43, 5.73, 18.95], [2.95, 7.05, 19.3], [0.26, 7.0, 19.3], [5.5, 0.42, 28.63], [3.0, 1.74, 29.0], [0.24, 1.74, 28.99], [1.62, 0.42, 26.54], [6.83, 1.74, 26.45], [4.16, 1.74, 26.45], [5.5, 0.42, 24.08], [2.93, 1.75, 24.08], [0.3, 1.75, 24.08], [1.63, 0.39, 21.69], [6.91, 1.75, 21.61], [4.27, 1.75, 21.8], [5.49, 0.43, 19.42], [2.97, 1.73, 19.5], [0.32, 1.7, 19.12], [5.5, 3.06, 28.63], [3.0, 4.39, 29.0], [0.24, 4.39, 28.99], [1.62, 3.06, 26.54], [6.83, 4.39, 26.45], [4.16, 4.39, 26.45], [5.5, 3.07, 24.08], [2.93, 4.39, 24.08], [0.3, 4.39, 24.08], [1.63, 3.11, 21.65], [6.8, 4.39, 21.7], [4.18, 4.4, 21.68], [5.45, 3.02, 19.19], [2.9, 4.38, 19.31], [0.22, 4.35, 19.29]], "largest_force_eV_per_A": 0.042}, "run_times": ["structure search with the learned potential PET-MAD and D3 (141 atoms): 214 s on 16 vCPUs (AMD EPYC).", "r²SCAN+rVV10 relaxation of a slab in our DFT code, 3 runs (45 to 141 atoms): 74 to 329 s each on 16 vCPUs (AMD EPYC, Intel Xeon).", "r²SCAN+rVV10 single point of a slab in our DFT code, 3 runs (45 to 141 atoms): 34 to 288 s each on 16 vCPUs (AMD EPYC)."]}